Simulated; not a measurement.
{"formula": "Ti3AlO", "space_group": "Cmcm", "property": "surface energy and work function", "of": {"face": "(0 1 0)", "terminations": ["Ti, with 2 O at 0.35 Å beneath it as cut", "2 Ti, with 2 Al at 1.28 Å beneath it as cut"]}, "method": {"name": "r²SCAN on a slab", "program": "dft", "known_error": "In our r²SCAN tests, work functions were 0.2 eV too low on average and up to 0.7 (37 faces of 16 crystals), and five elements' mean surface energies within 21% of measurement; compounds' are untested."}, "notes": ["The surface stress is rough: in our test on one face of a metal, it went from 0.8 to 1.9 N/m with the mesh and the thickness.", "The cut breaks 39.0 Ti–Ti (2.84 to 3.00 Å), 15.6 Ti–O (2.07 Å) and 11.7 Ti–Al (2.75 to 3.05 Å) bonds per nm², for the two new faces together.", "The slab's two sides differ, so its energy and stress are their means, and any pair of numbers is in the order of the terminations.", "The slab is bare and stoichiometric. A learned potential (PET-OMat) chose its cut and starting positions, from which r²SCAN relaxed it, with its middle held. A reconstruction may have been missed, and no other thickness was tried."], "structure": {"cell": {"a": 3.018, "b": 10.685, "c": 8.498}, "sites": [["Ti", "4c", 0, 0.0327, 0.25], ["Ti", "8f", 0, 0.3693, 0.0288], ["Al", "4c", 0, 0.7474, 0.25], ["O", "4a", 0, 0, 0]], "relaxed_in": "r²SCAN", "starting_structure": "a calculated one from the Open Quantum Materials Database", "slab": {"atoms": 30, "thickness_A": 16.0, "surface_cell": {"a": 3.02, "b": 8.5, "gamma": 90.0}}}, "values": {"mean_surface_energy_J_per_m2": 2.49, "work_function_eV": [3.09, 3.55], "mean_tensile_surface_stress_averaged_over_directions_N_per_m": 2.0, "outer_atoms_move_out_from_slab_middle_A": [{"Ti": -0.18}, {"Ti": -0.16}]}, "ground_state": {"method": "r²SCAN", "program": "dft", "energy_above_hull_meV_per_atom": 2, "magnetic_order": "none"}, "notes_on_the_results": {"notes": ["Another cut of this face gives 2.04 J/m²."]}, "run_times": {"this_property": ["The learned potential PET-OMat, first guess at the structure, which DFT may not use (10 atoms): 13 s on 4 vCPUs (AMD EPYC).", "The learned potential PET-OMat, screening and relaxations of candidate slabs, 3 runs (at most 112 atoms): from 29 s (1 face) to 2.6 min (14 faces) on 16 vCPUs, summing to 4.2 min.", "r²SCAN relaxation in a fixed cell, 3 runs (cell with vacuum): from 61 s (50 atoms, 30 k-points, 5 steps) to 67 s (60 atoms, 30 k-points, 7 steps) on 16 vCPUs, summing to 3.2 min.", "r²SCAN relaxation in a fixed cell (20 atoms, 84 k-points, cell with vacuum, 5 steps): 3.5 min on 4 vCPUs (Intel Xeon Platinum 8375C).", "r²SCAN single point, 6 runs: from 78 s (10 atoms, 1,440 k-points) to 3.2 min (50 atoms, 56 k-points, cell with vacuum) on 4 vCPUs (Intel Xeon), summing to 14 min.", "r²SCAN single point, 2 runs (cell with vacuum): 58 s (30 atoms, 126 k-points) and 77 s (60 atoms, 63 k-points) on 16 vCPUs (Intel Xeon).", "Together these used 3.8 vCPU-hours.", "These runs were for 4 cuts of its faces together."]}}